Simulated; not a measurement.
{"formula": "BiRuS", "space_group": "P2_1/c", "property": "Bader charges", "method": {"name": "r²SCAN, with Bader's analysis of the density", "program": "our DFT code", "known_error": "In our tests on over 100 crystals, our DFT code's and VASP's mean charges of an element differed by 0.01 e in the median, and by about 0.3 e at most, in perchlorates, where our DFT code's match a calculation with all the electrons."}, "notes": ["A Bader charge is not an oxidation state: in a salt it's usually smaller, and in an alloy it also counts how the atoms share the space.", "Our own script averages the atoms' charges, and gives any maximum of the density on a bond between two like atoms of a non-metal or metalloid to those atoms.", "The values leave out spin–orbit coupling.", "The remaining notes are on the crystal's structure and ground state.", "Without spin–orbit coupling, the gap in r²SCAN of a compound of Pb, Bi or Po can be far wider than the real one, as it is in PbTe and Bi₂Te₃."], "structure": {"cell": {"a": 6.388, "b": 6.267, "c": 6.367, "beta": 111.98}, "sites": [["Bi", "4e", 0.1489, 0.1317, 0.3689], ["Ru", "4e", 0.3056, 0.52, 0.3053], ["S", "4e", 0.3571, 0.6352, 0.6742]], "relaxed_in": "r²SCAN", "starting_structure": "a guess, made by putting other elements into another crystal's structure, and relaxing or resizing it with learned potentials"}, "values": {"mean_charges_e": {"Bi": 0.47, "Ru": 0.15, "S": -0.62}, "mean_basin_volumes_Å3": {"Bi": 24.0, "Ru": 16.2, "S": 18.9}}, "ground_state": {"method": "r²SCAN", "program": "our DFT code", "energy_above_hull_meV_per_atom": 0, "magnetic_order": "none"}, "run_times": {"this_property": ["Our DFT code, r²SCAN single point with Bader charges (12 atoms, 180 k-points): 38 s on 4 vCPUs (AMD EPYC)."]}}